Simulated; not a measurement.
{"formula": "La2RhGe3", "space_group": "Fmmm", "property": "relaxed structure and formation energy", "method": {"name": "r²SCAN", "program": "dft", "known_error": "On alloys and other crystals with few anions or none in our tests, it missed measured formation enthalpies by 0.05 eV per atom and volumes by 1.5% on average. Its competing phases and elements may have used any of our builds. Put on one zero, their energies agreed within 0.13 meV per atom in nine of ten, but about one magnetic run in fifty ended in another state."}, "notes": ["A learned potential took the relaxation's first steps, and DFT finished it. No distortion of lower symmetry was looked for, except any that an order of spins or orbitals brings, so the crystal may be unstable against one.", "The hull is built from a list of measured and predicted phases of these elements, in the same method. Most of those were relaxed by a learned potential and then loosely by DFT, which in a few left the potential's cell as it was.", "In our tests the cohesive energies of 22 transition metals missed by 0.4 eV per atom on average, and a compound carries its elements' errors in proportion.", "The states at the Fermi level are averaged over about 0.1 eV.", "A label such as La1 counts that element's sites, in the structure's order.", "The formation energy is relative to double hcp La, fcc Rh and diamond Ge."], "values": {"formation_energy_eV_per_atom": -0.967, "energy_above_hull_meV_per_atom": 0, "cohesive_energy_eV_per_atom": 5.12, "band_gap_eV": 0.0, "states_at_fermi_level_per_eV_per_atom": 0.27, "unenhanced_sommerfeld_coefficient_mJ_per_K2_per_mol_of_atoms": 0.63, "density_g_per_cm3": 7.23, "volume_Å3_per_atom": 22.92, "magnetic_order": "none", "dimensions_of_bonding": 3, "is_polar": false, "nearest_neighbours_Å": {"Rh–Ge": 2.45, "La–Rh": 3.25, "La–Ge": 3.27}, "neighbours": {"La1": "8 Ge (4 at 3.27 and 4 at 3.28 Å) and 4 Rh at 3.29 Å", "La2": "2 Rh at 3.25 Å and 10 Ge (4 at 3.27, 4 at 3.32 and 2 at 3.33 Å)", "Rh": "3 Ge at 2.45 Å and 6 La (2 at 3.25 and 4 at 3.29 Å)", "Ge1": "1 Rh at 2.45 Å, 2 Ge at 2.49 Å and 6 La (4 at 3.28 and 2 at 3.33 Å)", "Ge2": "1 Rh at 2.45 Å, 2 Ge at 2.49 and 2.50 Å and 6 La (4 at 3.27 and 2 at 3.32 Å)"}, "lowest_mixture_of_other_formulas": [{"formula": "LaRhGe2", "space_group": "Cmcm", "share_of_atoms": 0.667, "formation_energy_eV_per_atom": -0.931, "structure_is_from": "the Materials Project"}, {"formula": "LaGe", "space_group": "Cmcm", "share_of_atoms": 0.333, "formation_energy_eV_per_atom": -0.942, "structure_is_from": "the Materials Project"}], "energy_above_that_mixture_meV_per_atom": -32}, "structure": {"cell": {"a": 8.668, "b": 8.582, "c": 14.79}, "sites": [["La", "8f", 0.25, 0.25, 0.25], ["La", "8g", 0.2464, 0, 0], ["Rh", "8i", 0, 0, 0.1657], ["Ge", "8i", 0, 0, 0.3313], ["Ge", "16m", 0, 0.2484, 0.0845]], "relaxed_in": "r²SCAN", "before_relaxation": {"source": "a calculated one from the Alexandria database", "space_group": "Fmmm", "cell": {"a": 8.608, "b": 8.637, "c": 14.89}, "sites": [["La", "8f", 0.25, 0.25, 0.25], ["La", "8g", 0.2462, 0, 0], ["Rh", "8i", 0, 0, 0.1659], ["Ge", "8i", 0, 0, 0.3315], ["Ge", "16m", 0, 0.2486, 0.0843]]}}, "notes_on_the_results": {"notes": ["Another structure of this formula, one built by analogy with a form of La₂RhSi₃, in space group P6/mmm, lies 3 meV per atom below the crystal, which counts as a tie, and has nearly the same volume.", "No lower state came from starting with parallel or opposed spins.", "It has no gap, as the valence and conduction bands overlap, by at least 0.45 eV."]}, "run_times": {"relaxation_and_ground_state": ["The learned potential PET-MAD, first guess at the structure, which DFT may not use (12 atoms): 12 s on 4 vCPUs (AMD EPYC).", "r²SCAN single point, 6 runs (12 atoms): from 12 s (128 k-points, light settings) to 28 s (128 k-points, spin-polarised, light settings) on 4 vCPUs (AMD EPYC), summing to 2.0 min.", "r²SCAN single point, 5 runs: from 12 s (12 atoms, 360 k-points) to 15 s (24 atoms, 64 k-points, spin-polarised, light settings) on 16 vCPUs (AMD EPYC), summing to 70 s.", "r²SCAN relaxation (12 atoms, 147 k-points, 5 steps): 13 s on 16 vCPUs (AMD EPYC).", "r²SCAN single point with band energies, 4 runs (12 atoms, 192 k-points): from 13 s (bands at 41 k-points) to 55 s (bands at 453 k-points) on 16 vCPUs (AMD EPYC), summing to 1.7 min.", "Together these used 58 vCPU-minutes."]}}